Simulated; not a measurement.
{"series": "A radical breaks one of a surface atom's bonds (the etchant: Cl; the surface: Ge(100)-(2×1), with one H on each dimer atom; the site: 1; the atom's end groups at first: Cl; the atom that the radical attacks: the reacting one; the kind of bond: one to the solid; the earlier steps' gas: HCl)", "what_changes": "the number of earlier steps on that atom, and where an atom has unlike bonds the one that breaks", "about": "These values are gathered from the members' own records, and the series may have further members that aren't given here. A pair of members is compared in the methods that have both. The methods disagree on it if two put it in opposite orders, each by more than any stated margin, and it's otherwise too close to tell if one is within that margin. Signs are counted likewise. A percentage is null where the mean size is within the margin. Agreement between methods doesn't show that they're right.", "quantities": [{"quantity": "the reaction energy, in eV", "methods_and_checks": [{"for": ["0, (*Ge)₂(*GeH)GeCl, bond to *Ge (a back bond)", "1, (*Ge)₂GeCl₂, bond to *Ge (a back bond)", "2, (*Ge)GeCl₃, bond to *Ge (a back bond)"], "about": "Plane-wave PAW DFT on slabs in the DFT code, with no zero-point terms. A learned potential proposed the structures, r²SCAN+rVV10 converged them, and any other method is a single point on those. For five abstractions of H from silanes and germane by H or Br atoms in the gas, whose measured activation energies are 0.03 to 0.22 eV, r²SCAN+rVV10 and HSE06-D3(BJ) gave no barrier, and CCSD(T) on r²SCAN+rVV10's paths was 67% too low, so all missed our mark. The highest step of one atom's removal didn't predict the measured activation energies of eight whole etches of Si and SiO₂, and missed our mark. Three of those, all by halogens or their atoms, had a stage for which no path to a stable product was found, and the other five were off by 0.8 eV on average (about 80%). RPBE has no dispersion term, so can put a state that dispersion binds, as it does a large adsorbed molecule, far too high. The methods' agreement is therefore also counted without it. A value “on a cluster” is a hybrid's on the slab, corrected to the named method on a cluster that is cut from it, and so isn't independent of that hybrid's."}, {"for": ["0, (*Ge)₂(*GeH)GeCl, bond to *GeH (a dimer bond)"], "about": "Plane-wave PAW DFT on slabs in the DFT code, with no zero-point terms. A learned potential proposed the structures, r²SCAN+rVV10 converged them, and any other method is a single point on those. For five abstractions of H from silanes and germane by H or Br atoms in the gas, whose measured activation energies are 0.03 to 0.22 eV, r²SCAN+rVV10 and HSE06-D3(BJ) gave no barrier, and CCSD(T) on r²SCAN+rVV10's paths was 67% too low, so all missed our mark. The highest step of one atom's removal didn't predict the measured activation energies of eight whole etches of Si and SiO₂, and missed our mark. Three of those, all by halogens or their atoms, had a stage for which no path to a stable product was found, and the other five were off by 0.8 eV on average (about 80%). RPBE has no dispersion term, so can put a state that dispersion binds, as it does a large adsorbed molecule, far too high. The methods' agreement is therefore also counted without it."}], "members": [{"member": "0, (*Ge)₂(*GeH)GeCl, bond to *Ge (a back bond)", "note": "Its own record lists a doubt. One of its states has partly filled levels, and so no true spin state.", "r²SCAN+rVV10": -1.64, "HSE06-D3(BJ)": -1.55, "rev-vdW-DF2": -1.76, "RPBE": -1.26, "ωB97M-V on a cluster": -1.53}, {"member": "0, (*Ge)₂(*GeH)GeCl, bond to *GeH (a dimer bond)", "note": "Its own record lists a doubt. One of its states has partly filled levels, and so no true spin state.", "r²SCAN+rVV10": -1.88, "HSE06-D3(BJ)": -1.87, "rev-vdW-DF2": -1.88, "RPBE": -1.28}, {"member": "1, (*Ge)₂GeCl₂, bond to *Ge (a back bond)", "note": "Its own record lists a doubt. One of its states has partly filled levels, and so no true spin state.", "r²SCAN+rVV10": -1.76, "HSE06-D3(BJ)": -1.66, "rev-vdW-DF2": -1.83, "RPBE": -1.53, "ωB97M-V on a cluster": -1.69}, {"member": "2, (*Ge)GeCl₃, bond to *Ge (a back bond)", "note": "Its own record lists a doubt. A search for the etchant's first reaction there has a record of its own. One of its states has partly filled levels, and so no true spin state. Earlier steps left its group in a pit, and the value includes the relief of any strain there.", "r²SCAN+rVV10": -1.43, "HSE06-D3(BJ)": -1.14, "rev-vdW-DF2": -1.61, "RPBE": -2.5}], "agreement": {"margin": 0.03, "all methods but RPBE and ωB97M-V on a cluster": {"on_each_member's_sign": {"agree": 4, "disagree": 0}, "on_each_pair's_order": {"agree": 6, "disagree": 0}}, "all methods": {"on_each_member's_sign": {"agree": 4, "disagree": 0}, "on_each_pair's_order": {"agree": 1, "disagree": 4, "too_close_to_tell": 1}}, "HSE06-D3(BJ) against r²SCAN+rVV10": {"on_each_member's_sign": {"agree": 4, "disagree": 0}, "on_each_pair's_order": {"agree": 6, "disagree": 0}, "mean_difference": 0.122, "mean_absolute_difference_as_percent_of_the_mean_size": 7.3, "mean_absolute_difference_in_changes_between_members_as_percent_of_their_mean_size": 57.8}, "rev-vdW-DF2 against r²SCAN+rVV10": {"on_each_member's_sign": {"agree": 4, "disagree": 0}, "on_each_pair's_order": {"agree": 6, "disagree": 0}, "mean_difference": -0.0925, "mean_absolute_difference_as_percent_of_the_mean_size": 5.5, "mean_absolute_difference_in_changes_between_members_as_percent_of_their_mean_size": 40.1}, "RPBE against r²SCAN+rVV10": {"on_each_member's_sign": {"agree": 4, "disagree": 0}, "on_each_pair's_order": {"agree": 1, "disagree": 4, "too_close_to_tell": 1}, "mean_difference": 0.035, "mean_absolute_difference_as_percent_of_the_mean_size": 34.0, "mean_absolute_difference_in_changes_between_members_as_percent_of_their_mean_size": 351.0}, "ωB97M-V on a cluster against r²SCAN+rVV10": {"on_each_member's_sign": {"agree": 2, "disagree": 0}, "on_each_pair's_order": {"agree": 1, "disagree": 0}, "mean_difference": 0.09, "mean_absolute_difference_as_percent_of_the_mean_size": 5.3, "mean_absolute_difference_in_changes_between_members_as_percent_of_their_mean_size": 33.3}}}, {"quantity": "the adsorption energy, in eV", "methods_and_checks": ["Plane-wave PAW DFT on slabs in the DFT code, with no zero-point terms. A learned potential proposed the structures, r²SCAN+rVV10 converged them, and any other method is a single point on those. For five abstractions of H from silanes and germane by H or Br atoms in the gas, whose measured activation energies are 0.03 to 0.22 eV, r²SCAN+rVV10 and HSE06-D3(BJ) gave no barrier, and CCSD(T) on r²SCAN+rVV10's paths was 67% too low, so all missed our mark. The highest step of one atom's removal didn't predict the measured activation energies of eight whole etches of Si and SiO₂, and missed our mark. Three of those, all by halogens or their atoms, had a stage for which no path to a stable product was found, and the other five were off by 0.8 eV on average (about 80%). RPBE has no dispersion term, so can put a state that dispersion binds, as it does a large adsorbed molecule, far too high. The methods' agreement is therefore also counted without it. A value “on a cluster” is a hybrid's on the slab, corrected to the named method on a cluster that is cut from it, and so isn't independent of that hybrid's."], "members": [{"member": "1, (*Ge)₂GeCl₂, bond to *Ge (a back bond)", "note": "Its own record lists a doubt. One of its states has partly filled levels, and so no true spin state. It rests on a state in which the gas has taken part of an electron from the slab with no covalent bond, which semilocal DFT probably puts too low. Here the adsorbed radical has already lost most of its spin, and so is chemically bound.", "r²SCAN+rVV10": -1.59, "HSE06-D3(BJ)": -1.36, "rev-vdW-DF2": -1.84, "RPBE": -1.18}, {"member": "2, (*Ge)GeCl₃, bond to *Ge (a back bond)", "note": "Its own record lists a doubt. A search for the etchant's first reaction there has a record of its own. One of its states has partly filled levels, and so no true spin state. Earlier steps left its group in a pit, and the value includes the relief of any strain there.", "r²SCAN+rVV10": -0.34, "HSE06-D3(BJ)": -0.27, "rev-vdW-DF2": -0.45, "RPBE": -0.21, "ωB97M-V on a cluster": -0.19}], "agreement": {"margin": 0.03, "all methods but RPBE and ωB97M-V on a cluster": {"on_each_member's_sign": {"agree": 2, "disagree": 0}, "on_each_pair's_order": {"agree": 1, "disagree": 0}}, "all methods": {"on_each_member's_sign": {"agree": 2, "disagree": 0}, "on_each_pair's_order": {"agree": 1, "disagree": 0}}, "HSE06-D3(BJ) against r²SCAN+rVV10": {"on_each_member's_sign": {"agree": 2, "disagree": 0}, "on_each_pair's_order": {"agree": 1, "disagree": 0}, "mean_difference": 0.15, "mean_absolute_difference_as_percent_of_the_mean_size": 15.5, "mean_absolute_difference_in_changes_between_members_as_percent_of_their_mean_size": 12.8}, "rev-vdW-DF2 against r²SCAN+rVV10": {"on_each_member's_sign": {"agree": 2, "disagree": 0}, "on_each_pair's_order": {"agree": 1, "disagree": 0}, "mean_difference": -0.18, "mean_absolute_difference_as_percent_of_the_mean_size": 18.7, "mean_absolute_difference_in_changes_between_members_as_percent_of_their_mean_size": 11.2}, "RPBE against r²SCAN+rVV10": {"on_each_member's_sign": {"agree": 2, "disagree": 0}, "on_each_pair's_order": {"agree": 1, "disagree": 0}, "mean_difference": 0.27, "mean_absolute_difference_as_percent_of_the_mean_size": 28.0, "mean_absolute_difference_in_changes_between_members_as_percent_of_their_mean_size": 22.4}}}]}